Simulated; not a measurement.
{"formula": "SnF4", "space_group": "I4/mmm", "property": "relaxed structure and ground state", "method": {"name": "r²SCAN", "program": "VASP 6.6.1", "in_general": "The crystal is relaxed with density functional theory in VASP, a plane-wave PAW code, using r²SCAN, a meta-GGA functional, with spin. DFT starts from a learned potential's guess (PET-MAD or PET-OMat) where that lies near the starting structure, and from the starting structure too where the guess goes far. A few collinear magnetic orders are tried wherever a moment survives, and the relaxation keeps the starting symmetry unless such an order lowers it. All this is at 0 K, for perfectly ordered crystals, without zero-point energy, spin–orbit coupling, a Hubbard U or long-range dispersion forces. VASP gives the energies, forces and stresses, and our own optimiser moves the atoms and the cell, with the stress corrected for the finite cutoff."}, "values": {"volume_Å3_per_atom": 13.11, "density_g_per_cm3": 4.93, "formation_energy_eV_per_atom": -2.624, "cohesive_energy_eV_per_atom": 3.94, "band_gap_eV": 4.16, "least_direct_gap_eV": 4.38, "magnetic_order": "none"}, "structure": {"cell": {"a": 4.082, "c": 7.868}, "sites": [["Sn", "2a", 0, 0, 0], ["F", "4c", 0, 0.5, 0], ["F", "4e", 0, 0, 0.24]], "relaxed_in": "r²SCAN", "starting_structure": "a measured one from the Crystallography Open Database", "before_relaxation": {"space_group": "I4/mmm", "cell": {"a": 4.05, "c": 7.93}, "sites": [["Sn", "2a", 0, 0, 0], ["F", "4c", 0, 0.5, 0], ["F", "4e", 0, 0, 0.237]]}}, "measured": ["Measured at an unlisted temperature: a = 4.050 Å and c = 7.930 Å (Naturwissenschaften 49, 254, 1962; COD 1528582). The relaxed volume is 0.8% larger. In the measured cell, the relaxed fractional coordinates put every atom within 0.03 Å of its measured place."], "notes_on_the_results": {"notes": ["Relaxed SnF₄: space group I4/mmm, 5 atoms in the primitive cell, 13.11 Å³ per atom, 4.93 g/cm³", "Neighbours: Sn has 6 F (2 at 1.89 and 4 at 2.04 Å) [SnF₆ octahedron]. F1 has 2 Sn at 2.04 Å (180° apart). F2 has 1 Sn at 1.89 Å.", "The strongest bonds, judged by their lengths, form layers, and the shortest contact between those is F–F at 2.89 Å.", "Formation energy: −2.624 eV per atom, from grey Sn (space group Fd-3m) and F₂ molecules.", "Cohesive energy: 3.94 eV per atom, from free atoms. The elements' own are Sn 3.22, F 0.84. These all leave out spin–orbit coupling, which usually lowers a free atom's energy more than a bound one's, and so would probably lower the crystal's cohesive energy by up to about 0.06 eV per atom.", "Magnetism: no moments survive from a start with parallel spins.", "Band gap (r²SCAN): 4.16 eV, indirect, from the zone-boundary point k = (0.5, 0.5, 0) to Γ. The least direct gap is 4.38 eV, at Γ. Here k is in the reciprocal axes of the conventional cell."]}, "run_times": {"this_calculation": ["VASP, r²SCAN single point (5 atoms, 75 k-points, spin-polarised, light settings): 40 s on 4 vCPUs (AMD EPYC).", "The learned potential PET-OMat, finite-difference Hessian to precondition DFT's relaxation, 2 runs (5 atoms): 6 to 8 s each on 4 vCPUs (AMD EPYC).", "VASP, r²SCAN relaxation, 2 runs (5 atoms, 3 steps): 73 s (75 k-points) and 1.9 min (288 k-points) on 4 vCPUs (AMD EPYC).", "VASP, r²SCAN single point with band energies (5 atoms, 128 k-points, bands at 97 k-points): 54 s on 4 vCPUs (Intel Xeon).", "Together these used 20 vCPU-minutes."]}}